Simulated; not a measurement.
{"formula": "Sc2ZrZn6", "space_group": "P6/mmm", "property": "optical response and colour of a metal", "method": {"name": "r²SCAN", "program": "dft", "known_error": "In our tests on 21 metals, its reflectance near 633 nm missed the measured one by 4 percentage points in the median, but by 19 to 28 in copper, TiN and AuAl₂, and in an earlier test by 38 in VN."}, "notes": ["The spectrum is that of independent particles, without local fields or spin–orbit coupling. The free electrons' damping isn't calculated, but taken as 0.1 eV. The transitions between bands are smeared by 0.1 eV, and their lifetimes, which would smooth peaks and dips, are left out.", "A reflectance is a flat surface's at normal incidence, and the colour is that of its mirror reflection in daylight. They and ε are means over polarisations. The film is free-standing and has that mean ε, and the sunlight is AM1.5G. The sphere is far smaller than the wavelength, and a value for a range is a mean over photon energy.", "These are the figures of the magnetic order that is given, and can change much with that order. The plasma energy and colour can be far off if the moments are false.", "The lowest plasmon is taken as the first energy at which ε₁ rises through zero with an ε₂ under 2, or under 5 if that zero is sharp. The strongest peak of energy loss can lie far higher. Over 8 eV ε₁ often grazes zero, so the plasmon can be many eV wide, and another zero could have counted. Its energy hasn't been tested against measurement."], "caution": "The crystal's structure or ground state is in some doubt; see the notes after the results.", "values": {"unscreened_plasma_energy_of_free_electrons_eV": 4.48, "least_unscreened_plasma_energy_over_polarisations_eV": 3.7, "polarisation_of_plasmon_and_onset": "along c", "lowest_plasmon_eV": 14.56, "interband_onset_eV": null, "reflectance_percent": {"450 nm": 42, "550 nm": 45, "633 nm": 53, "650 nm": 54}, "permittivity_at_633_nm": {"ε1": -4.4, "ε2": 13}, "interband_ε2": {"0.5 eV": 55, "0.75 eV": 27, "1 eV": 28, "1.25 eV": 25, "1.5 eV": 19, "2 eV": 12, "3 eV": 8.9, "5 eV": 10}, "plasmonic_quality_−ε1/ε2_at_633_nm": 0.34, "colour_CIELAB": {"L*": 74, "a*": 4, "b*": 6, "C*": 7}, "sunlight_absorbed_by_an_opaque_piece_percent": 43, "daylight_through_a_10_nm_film_percent": 38, "width_of_hyperbolic_range_eV": 0.0, "absorption_of_a_small_sphere_in_water_um2_per_um3": {"400 to 700 nm": 22, "700 to 1350 nm": 6.5}, "mean_interband_ε2_from_800_to_2500_nm": 28}, "structure": {"cell": {"a": 7.459, "c": 3.188}, "sites": [["Sc", "2c", "1/3", "2/3", 0], ["Zr", "1a", 0, 0, 0], ["Zn", "6k", 0.3336, 0, 0.5]], "relaxed_in": "r²SCAN", "starting_structure": "a calculated one from the Alexandria database"}, "ground_state": {"method": "r²SCAN", "program": "dft", "energy_above_hull_meV_per_atom": 9, "magnetic_order": "ferromagnetic"}, "notes_on_the_results": {"notes": ["The free electrons' plasma energy is 4.48 eV (3.7 across c and 5.7 along c). The plasmon is given for light polarised along c, where the crystal conducts best. That polarisation's ε₁ first rises through zero at 3.27 eV, but with an ε₂ of 6.3 that is too damped to count as a plasmon. The lowest zero that is sharp, or has little loss, is the plasmon at 14.56 eV.", "Up to 8 eV, the mean ε₂ of the transitions between bands has local peaks of 14 at 4.1 eV and 13 at 5.3 eV. For light polarised along c, the ε₂ of the transitions between bands is already over 1 at 0.3 eV, the lowest energy that is looked at, so no onset is given. A clear window, in which it stays under 1 just above the plasmon, is looked for only where the plasmon lies under 5 eV.", "At 633 nm, by axis, ε is −2.0 + 11i across c and −9.2 + 17i along c. Depending on the polarisation, it reflects 48% across c and 64% along c, a contrast of 16 points.", "Between 0.5 and 5 eV, a small sphere of it in water absorbs with its most prominent peak at 3.16 eV, where its cross-section for each volume is 31 μm² per μm³ and ε is −1.1 + 6.7i for the polarisation that absorbs most. By 5 eV that cross-section has risen further, to 42. The sphere's plasmon needs ε₁ near −3.5 and a small ε₂.", "From 2.14 eV to 3.27 eV, ε₁ is negative for one polarisation and positive for another, and that is the widest of several such stretches. But to count as hyperbolic it has to be larger in size than ε₂ in both, and no such range is 0.05 eV wide. Within that stretch it comes nearest at 2.72 eV, where ε is 2.8 + 10i across c and −3.2 + 9.5i along c.", "The remaining notes are on the crystal's structure and ground state.", "DFT often gives a metal weak moments that the real one lacks, so this one's may not be real."]}, "run_times": {"this_property": ["r²SCAN single point with independent-particle optics (9 atoms, 784 k-points, 117 bands, k·p interpolation between the k-points, spin-polarised): 3.0 min on 4 vCPUs (AMD EPYC)."]}}